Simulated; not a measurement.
{"formula": "LaScMg4", "space_group": "Cm", "property": "plasma frequency and Fermi velocity", "method": {"name": "r²SCAN", "program": "The DFT code and BoltzTraP2 26.3.1", "known_error": "In our tests on 28 metals, its plasma frequencies missed the measured ones by 13% in the median and were mostly too high, most of all in the magnets Fe and FeSn, at 1.7 and 2.6 times the measured."}, "notes": ["BoltzTraP2 interpolated the bands from 946 irreducible k-points. The sums over the Fermi surface are at 300 K, without spin–orbit coupling. The plasma frequency is Drude's, unscreened. All electrons are taken to have one mean free path λ, which isn't calculated. Correlations that make electrons heavier are left out.", "These are the figures of the magnetic order that is given, and can change much with that order."], "caution": "The crystal's structure or ground state is in some doubt; see the notes after the results.", "values": {"plasma_frequency_eV": 3.02, "rms_fermi_velocity_1e5_m_per_s": 3.66, "resistivity_times_mean_free_path_1e-16_ohm_m2": 21.5, "lowest_plasma_frequency_eV": 1.92, "highest_plasma_frequency_eV": 3.84, "resistivity_times_mean_free_path_along_best_axis_1e-16_ohm_m2": 13.5, "resistivity_times_mean_free_path_along_worst_axis_1e-16_ohm_m2": 48.9, "spin_polarisation_of_current_percent": -11}, "structure": {"cell": {"a": 12.656, "b": 3.285, "c": 9.048, "beta": 124.2}, "sites": [["La", "2a", 0, 0, 0], ["Sc", "2a", 0.2059, 0, 0.6549], ["Mg", "2a", 0.4663, 0, 0.3184], ["Mg", "2a", 0.4803, 0, 0.6569], ["Mg", "2a", 0.7401, 0, -0.0026], ["Mg", "2a", 0.7512, 0, 0.3692]], "relaxed_in": "r²SCAN", "starting_structure": "a calculated one from the Alexandria database"}, "ground_state": {"method": "r²SCAN", "program": "dft", "energy_above_hull_meV_per_atom": 105, "magnetic_order": "ferromagnetic", "kind_of_order_is_decided_in_this_method": false}, "notes_on_the_results": {"notes": ["The plasma frequency is 3.84 eV along b, 2.99 at 2° from a and 1.92 at 2° from the normal to the ab plane, with a root mean square of 3.02.", "The resistivity times λ is 13.5 × 10⁻¹⁶ Ω m² along b, 22.2 at 5° from a and 48.9 at 5° from the normal to the ab plane, with a harmonic mean of 21.5.", "The mean plasma frequency is 2.01 eV for the majority spin and 2.25 eV for the minority spin, which add in squares. In these sums the two spins have 0.34 and 0.34 states per eV and atom, with root-mean-square velocities of 3.43 and 3.87 × 10⁵ m/s. With one relaxation time, the current's spin polarisation is 11%, in favour of the minority spin.", "The remaining notes are on the crystal's structure and ground state.", "The magnetic order is undecided, since the lowest states are too close to rank with confidence. DFT often gives a metal weak moments that the real one lacks, so this one's may not be real."]}, "run_times": {"this_property": ["r²SCAN single point with band energies, 5 runs (6 atoms, 648 k-points, spin-polarised): from 75 s (bands at 320 k-points) to 93 s (bands at 137 k-points) on 16 vCPUs (Intel Xeon), summing to 7.2 min.", "BoltzTraP2, band interpolation and Boltzmann transport, 3 runs (6 atoms, 10 bands): from 4 s (137 irreducible k-points) to 9 s (946 irreducible k-points) on 4 vCPUs (AMD EPYC), summing to 18 s.", "Together these used 1.9 vCPU-hours."]}}